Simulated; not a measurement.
{"formula": "SrPdBr4", "space_group": "I-4m2", "property": "spin–orbit splittings at the band edges", "method": {"name": "r²SCAN with spin–orbit coupling", "program": "dft", "known_error": "In our tests on 11 semiconductors with no atom heavier than tellurium, r²SCAN's split-off energies were typically 5% under the measured ones (in Carrier and Wei, arXiv:cond-mat/0403409), while its gaps are usually too narrow, and its spin splittings have had only one test against measurement (Sakano et al., arXiv:1205.3005)."}, "notes": ["The bands, and so the gap, were made self-consistent with spin–orbit coupling, with no atom moved.", "Coordinates of k are in the reciprocal axes of the conventional cell.", "The remaining notes are on the crystal's structure and ground state.", "In our tests on compounds of Rh, Ir, Pd, Pt or Au with oxygen or a halogen, the gap in r²SCAN+rVV10 was typically 30 to 50% narrower than HSE06's, which may itself be too wide."], "caution": "Some of these results are doubtful; see the notes after them.", "structure": {"cell": {"a": 7.159, "c": 7.584}, "sites": [["Sr", "2a", 0, 0, 0], ["Pd", "2c", 0, 0.5, 0.25], ["Br", "8h", 0.2416, 0.7416, 0.25]], "relaxed_in": "r²SCAN+rVV10", "starting_structure": "a calculated one from the Alexandria database"}, "values": {"r²SCAN_gap_without_the_coupling_eV": 1.17, "r²SCAN_gap_with_the_coupling_eV": 1.13, "valence_top_at": "near k = (0.04, 0.04, 1)", "conduction_bottom_at": "zone-boundary point k = (0.5, 0.5, 0.5)", "valence_spin_splitting_meV": 5, "valence_spin_splitting_coefficient_α_eV_Å": 0.06, "conduction_spin_splitting_meV": 1}, "ground_state": {"method": "r²SCAN+rVV10", "program": "dft", "energy_above_hull_meV_per_atom": 78, "magnetic_order": "none"}, "notes_on_the_results": {"notes": ["r²SCAN's gap with the coupling, 1.13 eV, is well under HSE06's with spin–orbit coupling, 2.15, which can make the spin splittings many times too large.", "Without the coupling, neither edge is a threefold level that lies clear of the other bands, so no split-off energy is given.", "Spins at the valence edge: the band's two branches lie 5.5 meV apart. The edge lies 0.052 Å⁻¹ from the zone-boundary point k = (0, 0, 1), where time reversal makes them meet, and under 1 meV higher than the band there. Near that point they part by 2αk, with a linear coefficient α of 0.06 eV Å across [0 0 1] and next to nothing along it. The two branches carry next to no spin.", "Spins at the conduction edge: the band's two branches lie within 1 meV of each other. The edge is a valley away from the k-points at which time reversal makes them meet, so it has no linear coefficient."]}, "run_times": {"this_property": ["r²SCAN single point, 2 runs (6 atoms): 7 s (75 k-points) and 12 s (192 k-points) on 4 vCPUs (Intel Xeon).", "r²SCAN single point with band energies, 2 runs (6 atoms, 75 k-points): 9 s (bands at 11 k-points) and 18 s (bands at 37 k-points) on 4 vCPUs (Intel Xeon).", "r²SCAN+SOC single point with band energies (6 atoms, 75 k-points, with a search for the band edges over many further k-points): 20 s on 16 vCPUs (Intel Xeon).", "Together these used 8.4 vCPU-minutes."]}}